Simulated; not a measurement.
{"formula": "RbKCuCl4", "space_group": "P2_1/m", "property": "orbital make-up of the electronic states", "method": {"name": "r²SCAN+U+rVV10 (U = 3 eV on Cu), with Löwdin's projections of the states", "program": "our DFT code", "known_error": "In our tests on eleven compounds of Cr to Ni, VASP's U, which acts on other orbitals than our DFT code's, gave the d states 1 to 9 points more of the valence edge, in one made the lowest empty state another band's, and moved the d states' centre up by up to 0.4 eV and the anion's p down by up to 0.6 in the five where those were compared, while another choice of orbitals often changes a share by 10 to 60% of itself."}, "notes": ["Our DFT code projects the states on free atoms' orbitals, made orthogonal by Löwdin's method, and our own script averages over energy, so counts and shares are approximate.", "A shell's centre is the mean energy of the middle 80% of its filled states, over all its element's atoms, and its marks are the means around their 10% and 90% points. Its count includes its share of the bonds, so a formally empty shell has one too.", "Energies are from the valence-band top, and states are counted down to −12 eV, or −17 for Rb 4p, K 3p and Cl 3p. A shell may have gaps between its marks, so its centre is a mean and needn't be a level. Weight in a distant band can pull a mark far out, and the centre too.", "The U lowers the filled states of the shell that it acts on and raises the empty ones, so these figures depend on its size.", "The shares of the highest filled and the lowest empty state are means over any states that are degenerate with them. Those within 0.3 eV can differ, since a flatter band nearby can outweigh that state.", "The rest of the states lies in shells that aren't named, such as most elements' outer s, or in no orbital, as between the atoms. Most metals' empty p shells aren't projected on, so their neighbours' counts and shares take in part of that weight.", "These states are calculated without spin–orbit coupling, which would split Rb 4p.", "The remaining notes are on the crystal's structure and ground state.", "In our tests on five chlorides and bromides, the gap in r²SCAN with a U was up to 1.5 eV too narrow.", "r²SCAN+U+rVV10 can choose the wrong magnetic order, or give one to a crystal that really has none."], "caution": "The crystal's structure or ground state is in some doubt; see the notes after the results.", "structure": {"cell": {"a": 6.714, "b": 6.688, "c": 9.172, "beta": 109.7}, "sites": [["Rb", "2e", 0.1872, 0.25, 0.4113], ["K", "2e", 0.2899, 0.25, 0.9618], ["Cu", "2e", 0.6963, 0.25, 0.788], ["Cl", "2e", 0.8758, 0.25, 0.051], ["Cl", "2e", 0.9212, 0.25, 0.6511], ["Cl", "4f", 0.5299, 0.0005, 0.2698]], "relaxed_in": "r²SCAN+U+rVV10 (U = 3 eV on Cu)", "starting_structure": "a calculated one from the Alexandria database"}, "values": {"filled_shells": {"Rb 4p": {"electrons_per_atom": 6.0, "centre_eV": -8.74, "lower_mark_eV": -8.8, "upper_mark_eV": -8.7}, "K 3p": {"electrons_per_atom": 6.0, "centre_eV": -11.51, "lower_mark_eV": -11.6, "upper_mark_eV": -11.5}, "Cu 3d": {"electrons_per_atom": 9.3, "centre_eV": -3.3, "lower_mark_eV": -4.5, "upper_mark_eV": -0.7}, "Cl 3p": {"electrons_per_atom": 5.7, "centre_eV": -1.46, "lower_mark_eV": -3.4, "upper_mark_eV": -0.4}}, "shares_within_0.3_eV_of_the_valence_band_top_percent": {"Cl 3p": 77, "Cu 3d": 21, "the rest": 2}, "shares_within_0.3_eV_of_the_conduction_band_bottom_percent": {"Cu 3d": 56, "Cl 3p": 42, "the rest": 2}, "shares_of_the_highest_filled_state_percent": {"Cl 3p": 77, "Cu 3d": 22, "the rest": 1}, "shares_of_the_lowest_empty_state_percent": {"Cu 3d": 59, "Cl 3p": 39, "the rest": 2}}, "ground_state": {"method": "r²SCAN+U+rVV10", "program": "our DFT code", "energy_above_hull_meV_per_atom": 41, "magnetic_order": "antiferromagnetic"}, "notes_on_the_results": {"notes": ["The highest energy at which Rb 4p holds most of the states is −8.70 eV, and the next band begins 3.60 eV above that. The highest energy at which K 3p holds most of the states is −11.45 eV, and the next band begins 2.60 eV above that.", "The remaining notes are on the crystal's structure and ground state.", "The electrons with a U may settle in several states, and this is the lowest that a search found in this cell."]}, "run_times": {"this_property": ["Our DFT code, r²SCAN+U+rVV10 single point with density of states (28 atoms, 36 k-points, 315-point k-mesh for the density of states, spin-polarised): 4.7 min on 16 vCPUs (Intel Xeon)."]}}